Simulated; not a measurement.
{"formula": "CuFeO(PO4)", "space_group": "Pnma", "property": "a calculation that gave no result", "of": {"calculation": "magnetocrystalline anisotropy", "settings": {"functional": "r2SCAN", "self-consistent": false}}, "method": {"name": "magnetocrystalline anisotropy, for the crystal as relaxed in r²SCAN+U (U = 2.5 eV on Fe)", "program": "dft"}, "notes": ["The remaining notes are on the crystal's structure and ground state.", "r²SCAN+U can choose the wrong magnetic order, or give one to a crystal that really has none."], "caution": "The crystal's structure or ground state is in some doubt; see the notes after the results.", "structure": {"cell": {"a": 7.582, "b": 6.408, "c": 7.146}, "sites": [["Cu", "4a", 0, 0, 0], ["Fe", "4c", 0.1754, 0.25, 0.2871], ["P", "4c", 0.3919, 0.25, 0.869], ["O", "4c", 0.0684, 0.25, 0.5312], ["O", "4c", 0.236, 0.25, 0.0039], ["O", "4c", 0.415, 0.25, 0.3695], ["O", "8d", 0.1236, 0.5564, 0.2399]], "relaxed_in": "r²SCAN+U (U = 2.5 eV on Fe)", "starting_structure": "a measured one from the Crystallography Open Database"}, "ground_state": {"method": "r²SCAN+U", "program": "dft", "energy_above_hull_meV_per_atom": 0, "magnetic_order": "antiferromagnetic"}, "notes_on_the_results": {"notes": ["The anisotropy is not settled, since the spins' response to spin–orbit coupling comes out unstable. An unstable response may be the method's fault, or the calculated collinear order may be no minimum.", "The remaining notes are on the crystal's structure and ground state.", "In its magnetic order, a distortion shifts atoms by up to 0.02 Å, which is averaged out in the structure that is given.", "The crystal has moments on Cu, which has no U, and in our tests on such compounds the gap in r²SCAN+U was typically a third of HSE06's."]}, "run_times": {"this_calculation": ["r²SCAN single point with force-theorem magnetic anisotropy, stopped by an error, 3 runs (64 atoms, 18 k-points, spin-polarised): 5.9 to 9.9 min each on 16 vCPUs (AMD EPYC), summing to 22 min."]}}